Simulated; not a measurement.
{"formula": "BaIn2Se4", "space_group": "Cccm", "property": "orbital make-up of the electronic states", "method": {"name": "r²SCAN+rVV10, with Löwdin's projections of the states", "program": "our DFT code", "known_error": "In our tests on 61 crystals, our DFT code and VASP agreed within 0.05 eV on a centre and 1 point on a share nine times in ten, but another choice of orbitals often changes a share by 10 to 60% of itself, and typically moves a centre by 0.1 eV, or by 0.3 for an early metal's d and 0.7 for a metal's p."}, "notes": ["Our DFT code projects the states on free atoms' orbitals, made orthogonal by Löwdin's method, and our own script averages over energy, so counts and shares are approximate.", "A shell's centre is the mean energy of the middle 80% of its filled states, over all its element's atoms, and its marks are the means around their 10% and 90% points. Its count includes its share of the bonds, so a formally empty shell has one too.", "Energies are from the valence-band top, and states are counted down to −17 eV. A shell may have gaps between its marks, so its centre is a mean and needn't be a level. Weight in a distant band can pull a mark far out, and the centre too.", "The shares of the highest filled and the lowest empty state are means over any states that are degenerate with them. Those within 0.3 eV can differ, since a flatter band nearby can outweigh that state.", "The rest of the states lies in shells that aren't named, such as most elements' outer s, or in no orbital, as between the atoms. At the lowest empty state it is so large that the named shells are a poor description. Most metals' empty p shells aren't projected on, so their neighbours' counts and shares take in part of that weight.", "The empty d shell of Ba is projected on for the shares, and not for the counts.", "The d shell of Ba is wide enough to take in part of the neighbours' states, so its weight in the filled states can be too high.", "These states are calculated without spin–orbit coupling, which would split Ba 5p, In 5p and Se 4p.", "The remaining notes are on the crystal's structure and ground state.", "The gap in r²SCAN+rVV10 is typically 20 to 30% too narrow, by our tests."], "caution": "The crystal's structure or ground state is in some doubt; see the notes after the results.", "structure": {"cell": {"a": 6.778, "b": 11.29, "c": 11.413}, "sites": [["Ba", "4a", 0, 0, 0.25], ["In", "8l", 0.0021, 0.2672, 0], ["Se", "8k", 0.25, 0.25, 0.1742], ["Se", "8l", 0.2275, 0.9239, 0]], "relaxed_in": "r²SCAN+rVV10", "starting_structure": "a calculated one from the Open Quantum Materials Database"}, "values": {"filled_shells": {"Ba 5p": {"electrons_per_atom": 6.0, "centre_eV": -12.09, "lower_mark_eV": -12.7, "upper_mark_eV": -11.2}, "In 5s": {"electrons_per_atom": 1.0, "centre_eV": -5.37, "lower_mark_eV": -12.2, "upper_mark_eV": -3.4}, "In 5p": {"electrons_per_atom": 1.6, "centre_eV": null, "lower_mark_eV": null, "upper_mark_eV": -1.2}, "Se 4p": {"electrons_per_atom": 4.8, "centre_eV": -1.53, "lower_mark_eV": -4.1, "upper_mark_eV": -0.5}}, "shares_within_0.3_eV_of_the_valence_band_top_percent": {"Se 4p": 94, "In 5p": 1, "Ba 5d": 1, "the rest": 3}, "shares_within_0.3_eV_of_the_conduction_band_bottom_percent": {"In 5s": 41, "Se 4p": 31, "Ba 5d": 11, "In 5p": 5, "the rest": 12}, "shares_of_the_highest_filled_state_percent": {"Se 4p": 97, "In 5p": 1, "the rest": 2}, "shares_of_the_lowest_empty_state_percent": {"Se 4p": 29, "In 5s": 26, "In 5p": 1, "the rest": 44}}, "ground_state": {"method": "r²SCAN+rVV10", "program": "our DFT code", "energy_above_hull_meV_per_atom": 7, "magnetic_order": "none"}, "notes_on_the_results": {"notes": ["Part of In 5p lies far down, among the s bands, which pull its lower mark down to −12.3 eV, and can pull its centre too, which comes out at −4.92 eV, so neither is given as a value.", "The highest energy at which Ba 5p holds most of the states is −12.09 eV, with no empty range between that and the next filled states.", "The remaining notes are on the crystal's structure and ground state.", "The crystal lies 7 meV per atom above another structure of this formula, one from the Materials Project in space group Fddd."]}, "run_times": {"this_property": ["Our DFT code, r²SCAN+rVV10 single point with density of states, 2 runs (14 atoms, 75 k-points, 500-point k-mesh for the density of states): 35 to 37 s each on 16 vCPUs (AMD EPYC).", "Of these, the runs added for the analysis of the shells (methods run: r²SCAN+rVV10) used 9.9 vCPU-minutes.", "Of these, the runs added for the analysis of the band edges (methods run: r²SCAN+rVV10) used 9.3 vCPU-minutes.", "A calculation may also rest on runs that weren't added for it."]}}